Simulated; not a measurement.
{"series": "Core levels after adsorption of CoCp(CO)2 on hydroxylated SiO₂", "what_changes": "its form and face", "about": "These values are gathered from the members' own records, and the series may have further members that aren't given here. A pair of members is compared in the methods that have both. The methods disagree on it if two put it in opposite orders, each by more than any stated margin, and it's otherwise too close to tell if one is within that margin. Signs are counted likewise. A percentage is null where the mean size is within the margin. Agreement between methods doesn't show that they're right.", "quantities": [{"quantity": "Co 2p3/2 binding energy from the clean face's vacuum level, in eV", "methods_and_checks": ["Plane-wave PAW DFT in VASP 6.6.1, as the difference of total energies with and without a core hole, corrected on a surface for the hole's periodic images. Each functional takes the same structure, which r²SCAN+rVV10 in our DFT code relaxed, mostly from a learned potential's proposal. Each element's binding energies are tied to one measured line, so the functionals' agreement on their size shows little, and it's their changes between members that test them. The runs have a frozen core, and on our test molecules r²SCAN's 2p shifts of Al, Si, P and S were on average 6 to 7% larger than all-electron PySCF's, by up to 0.6 eV, and some metals' were off by as large a share or more. A small shift whose initial- and final-state parts nearly cancel can be off by a larger one. A member with unlike atoms of an element gives the sort that its note names. Unless the quantity names an element, that atom can be of another element from one member to the next, as the one that binds comes first. Outside metals each face has its own zero, its vacuum level, so a change of binding energy between faces includes that of their potentials, and spectra wouldn't show it as it stands. Members can differ in their site and coverage, and their own records have the known errors."], "members": [{"member": "α-cristobalite SiO₂(101) with 4.9 single silanols per nm²", "note": "2p3/2 of Co in CoCp(CO)2 (which has no bond to the surface), bonded to 7 C; its sort is unchecked against measurements", "r²SCAN": 786.86, "HSE06": 786.86, "PBEsol": 786.79}, {"member": "amorphous SiO₂ with 4.1 OH per nm²", "note": "2p3/2 of Co in CoCp(CO)2 (which has no bond to the surface), bonded to 7 C; its sort is unchecked against measurements", "r²SCAN": 786.28, "HSE06": 786.29, "PBEsol": 786.2}], "agreement": {"margin": 0.1, "all methods": {"on_each_member's_sign": {"agree": 2, "disagree": 0}, "on_each_pair's_order": {"agree": 1, "disagree": 0}}, "HSE06 against r²SCAN": {"on_each_member's_sign": {"agree": 2, "disagree": 0}, "on_each_pair's_order": {"agree": 1, "disagree": 0}, "mean_difference": 0.005, "mean_absolute_difference_as_percent_of_the_mean_size": 0.0, "mean_absolute_difference_in_changes_between_members_as_percent_of_their_mean_size": 1.7}, "PBEsol against r²SCAN": {"on_each_member's_sign": {"agree": 2, "disagree": 0}, "on_each_pair's_order": {"agree": 1, "disagree": 0}, "mean_difference": -0.075, "mean_absolute_difference_as_percent_of_the_mean_size": 0.0, "mean_absolute_difference_in_changes_between_members_as_percent_of_their_mean_size": 1.7}}}, {"quantity": "shift from free CoCp(CO)2's Co bonded to 7 C, in eV", "methods_and_checks": ["Plane-wave PAW DFT in VASP 6.6.1, as the difference of total energies with and without a core hole, corrected on a surface for the hole's periodic images. Each functional takes the same structure, which r²SCAN+rVV10 in our DFT code relaxed, mostly from a learned potential's proposal. Each element's binding energies are tied to one measured line, so the functionals' agreement on their size shows little, and it's their changes between members that test them. The runs have a frozen core, and on our test molecules r²SCAN's 2p shifts of Al, Si, P and S were on average 6 to 7% larger than all-electron PySCF's, by up to 0.6 eV, and some metals' were off by as large a share or more. A small shift whose initial- and final-state parts nearly cancel can be off by a larger one. A member with unlike atoms of an element gives the sort that its note names. Unless the quantity names an element, that atom can be of another element from one member to the next, as the one that binds comes first. Outside metals each face has its own zero, its vacuum level, so a change of binding energy between faces includes that of their potentials, and spectra wouldn't show it as it stands. Members can differ in their site and coverage, and their own records have the known errors."], "members": [{"member": "α-cristobalite SiO₂(101) with 4.9 single silanols per nm²", "note": "2p3/2 of Co in CoCp(CO)2 (which has no bond to the surface), bonded to 7 C; counted from free CoCp(CO)2's Co bonded to 7 C; its sort is unchecked against measurements", "r²SCAN": 0.38, "HSE06": 0.39, "PBEsol": 0.36}, {"member": "amorphous SiO₂ with 4.1 OH per nm²", "note": "2p3/2 of Co in CoCp(CO)2 (which has no bond to the surface), bonded to 7 C; counted from free CoCp(CO)2's Co bonded to 7 C; its sort is unchecked against measurements", "r²SCAN": -0.19, "HSE06": -0.18, "PBEsol": -0.23}], "agreement": {"margin": 0.1, "all methods": {"on_each_member's_sign": {"agree": 2, "disagree": 0}, "on_each_pair's_order": {"agree": 1, "disagree": 0}}, "HSE06 against r²SCAN": {"on_each_member's_sign": {"agree": 2, "disagree": 0}, "on_each_pair's_order": {"agree": 1, "disagree": 0}, "mean_difference": 0.01, "mean_absolute_difference_as_percent_of_the_mean_size": 3.5, "mean_absolute_difference_in_changes_between_members_as_percent_of_their_mean_size": 0.0}, "PBEsol against r²SCAN": {"on_each_member's_sign": {"agree": 2, "disagree": 0}, "on_each_pair's_order": {"agree": 1, "disagree": 0}, "mean_difference": -0.03, "mean_absolute_difference_as_percent_of_the_mean_size": 10.5, "mean_absolute_difference_in_changes_between_members_as_percent_of_their_mean_size": 3.5}}}, {"quantity": "O 1s binding energy from the clean face's vacuum level, in eV", "methods_and_checks": ["Plane-wave PAW DFT in VASP 6.6.1, as the difference of total energies with and without a core hole, corrected on a surface for the hole's periodic images. Each functional takes the same structure, which r²SCAN+rVV10 in our DFT code relaxed, mostly from a learned potential's proposal. Each element's binding energies are tied to one measured line, so the functionals' agreement on their size shows little, and it's their changes between members that test them. The runs have a frozen core, and on our test molecules r²SCAN's 2p shifts of Al, Si, P and S were on average 6 to 7% larger than all-electron PySCF's, by up to 0.6 eV, and some metals' were off by as large a share or more. A small shift whose initial- and final-state parts nearly cancel can be off by a larger one. A member with unlike atoms of an element gives the sort that its note names. Unless the quantity names an element, that atom can be of another element from one member to the next, as the one that binds comes first. Outside metals each face has its own zero, its vacuum level, so a change of binding energy between faces includes that of their potentials, and spectra wouldn't show it as it stands. Members can differ in their site and coverage, and their own records have the known errors."], "members": [{"member": "α-cristobalite SiO₂(101) with 4.9 single silanols per nm²", "note": "1s of O in CoCp(CO)2 (which has no bond to the surface), bonded to C; its sort is unchecked against measurements", "r²SCAN": 539.42, "HSE06": 539.5, "PBEsol": 539.44}, {"member": "amorphous SiO₂ with 4.1 OH per nm²", "note": "1s of O in CoCp(CO)2 (which has no bond to the surface), bonded to C; its sort is unchecked against measurements", "r²SCAN": 538.74, "HSE06": 538.84, "PBEsol": 538.76}], "agreement": {"margin": 0.1, "all methods": {"on_each_member's_sign": {"agree": 2, "disagree": 0}, "on_each_pair's_order": {"agree": 1, "disagree": 0}}, "HSE06 against r²SCAN": {"on_each_member's_sign": {"agree": 2, "disagree": 0}, "on_each_pair's_order": {"agree": 1, "disagree": 0}, "mean_difference": 0.09, "mean_absolute_difference_as_percent_of_the_mean_size": 0.0, "mean_absolute_difference_in_changes_between_members_as_percent_of_their_mean_size": 2.9}, "PBEsol against r²SCAN": {"on_each_member's_sign": {"agree": 2, "disagree": 0}, "on_each_pair's_order": {"agree": 1, "disagree": 0}, "mean_difference": 0.02, "mean_absolute_difference_as_percent_of_the_mean_size": 0.0, "mean_absolute_difference_in_changes_between_members_as_percent_of_their_mean_size": 0.0}}}, {"quantity": "shift from free CoCp(CO)2's O bonded to C, in eV", "methods_and_checks": ["Plane-wave PAW DFT in VASP 6.6.1, as the difference of total energies with and without a core hole, corrected on a surface for the hole's periodic images. Each functional takes the same structure, which r²SCAN+rVV10 in our DFT code relaxed, mostly from a learned potential's proposal. Each element's binding energies are tied to one measured line, so the functionals' agreement on their size shows little, and it's their changes between members that test them. The runs have a frozen core, and on our test molecules r²SCAN's 2p shifts of Al, Si, P and S were on average 6 to 7% larger than all-electron PySCF's, by up to 0.6 eV, and some metals' were off by as large a share or more. A small shift whose initial- and final-state parts nearly cancel can be off by a larger one. A member with unlike atoms of an element gives the sort that its note names. Unless the quantity names an element, that atom can be of another element from one member to the next, as the one that binds comes first. Outside metals each face has its own zero, its vacuum level, so a change of binding energy between faces includes that of their potentials, and spectra wouldn't show it as it stands. Members can differ in their site and coverage, and their own records have the known errors."], "members": [{"member": "α-cristobalite SiO₂(101) with 4.9 single silanols per nm²", "note": "1s of O in CoCp(CO)2 (which has no bond to the surface), bonded to C; counted from free CoCp(CO)2's O bonded to C; its sort is unchecked against measurements", "r²SCAN": 0.4, "HSE06": 0.39, "PBEsol": 0.35}, {"member": "amorphous SiO₂ with 4.1 OH per nm²", "note": "1s of O in CoCp(CO)2 (which has no bond to the surface), bonded to C; counted from free CoCp(CO)2's O bonded to C; its sort is unchecked against measurements", "r²SCAN": -0.28, "HSE06": -0.27, "PBEsol": -0.32}], "agreement": {"margin": 0.1, "all methods": {"on_each_member's_sign": {"agree": 2, "disagree": 0}, "on_each_pair's_order": {"agree": 1, "disagree": 0}}, "HSE06 against r²SCAN": {"on_each_member's_sign": {"agree": 2, "disagree": 0}, "on_each_pair's_order": {"agree": 1, "disagree": 0}, "mean_difference": 0.0, "mean_absolute_difference_as_percent_of_the_mean_size": 2.9, "mean_absolute_difference_in_changes_between_members_as_percent_of_their_mean_size": 2.9}, "PBEsol against r²SCAN": {"on_each_member's_sign": {"agree": 2, "disagree": 0}, "on_each_pair's_order": {"agree": 1, "disagree": 0}, "mean_difference": -0.045, "mean_absolute_difference_as_percent_of_the_mean_size": 13.2, "mean_absolute_difference_in_changes_between_members_as_percent_of_their_mean_size": 1.5}}}, {"quantity": "C 1s binding energy from the clean face's vacuum level, in eV", "methods_and_checks": ["Plane-wave PAW DFT in VASP 6.6.1, as the difference of total energies with and without a core hole, corrected on a surface for the hole's periodic images. Each functional takes the same structure, which r²SCAN+rVV10 in our DFT code relaxed, mostly from a learned potential's proposal. Each element's binding energies are tied to one measured line, so the functionals' agreement on their size shows little, and it's their changes between members that test them. The runs have a frozen core, and on our test molecules r²SCAN's 2p shifts of Al, Si, P and S were on average 6 to 7% larger than all-electron PySCF's, by up to 0.6 eV, and some metals' were off by as large a share or more. A small shift whose initial- and final-state parts nearly cancel can be off by a larger one. A member with unlike atoms of an element gives the sort that its note names. Unless the quantity names an element, that atom can be of another element from one member to the next, as the one that binds comes first. Outside metals each face has its own zero, its vacuum level, so a change of binding energy between faces includes that of their potentials, and spectra wouldn't show it as it stands. Members can differ in their site and coverage, and their own records have the known errors."], "members": [{"member": "α-cristobalite SiO₂(101) with 4.9 single silanols per nm²", "note": "1s of C in CoCp(CO)2 (which has no bond to the surface), bonded to H, 2 C and Co; its sort is unchecked against measurements", "r²SCAN": 290.95, "HSE06": 290.92, "PBEsol": 291.03}, {"member": "amorphous SiO₂ with 4.1 OH per nm²", "note": "1s of C in CoCp(CO)2 (which has no bond to the surface), bonded to H, 2 C and Co; its sort is unchecked against measurements", "r²SCAN": 290.3, "HSE06": 290.27, "PBEsol": 290.37}], "agreement": {"margin": 0.1, "all methods": {"on_each_member's_sign": {"agree": 2, "disagree": 0}, "on_each_pair's_order": {"agree": 1, "disagree": 0}}, "HSE06 against r²SCAN": {"on_each_member's_sign": {"agree": 2, "disagree": 0}, "on_each_pair's_order": {"agree": 1, "disagree": 0}, "mean_difference": -0.03, "mean_absolute_difference_as_percent_of_the_mean_size": 0.0, "mean_absolute_difference_in_changes_between_members_as_percent_of_their_mean_size": 0.0}, "PBEsol against r²SCAN": {"on_each_member's_sign": {"agree": 2, "disagree": 0}, "on_each_pair's_order": {"agree": 1, "disagree": 0}, "mean_difference": 0.075, "mean_absolute_difference_as_percent_of_the_mean_size": 0.0, "mean_absolute_difference_in_changes_between_members_as_percent_of_their_mean_size": 1.5}}}, {"quantity": "shift from free CoCp(CO)2's C bonded to H, 2 C and Co, in eV", "methods_and_checks": ["Plane-wave PAW DFT in VASP 6.6.1, as the difference of total energies with and without a core hole, corrected on a surface for the hole's periodic images. Each functional takes the same structure, which r²SCAN+rVV10 in our DFT code relaxed, mostly from a learned potential's proposal. Each element's binding energies are tied to one measured line, so the functionals' agreement on their size shows little, and it's their changes between members that test them. The runs have a frozen core, and on our test molecules r²SCAN's 2p shifts of Al, Si, P and S were on average 6 to 7% larger than all-electron PySCF's, by up to 0.6 eV, and some metals' were off by as large a share or more. A small shift whose initial- and final-state parts nearly cancel can be off by a larger one. A member with unlike atoms of an element gives the sort that its note names. Unless the quantity names an element, that atom can be of another element from one member to the next, as the one that binds comes first. Outside metals each face has its own zero, its vacuum level, so a change of binding energy between faces includes that of their potentials, and spectra wouldn't show it as it stands. Members can differ in their site and coverage, and their own records have the known errors."], "members": [{"member": "α-cristobalite SiO₂(101) with 4.9 single silanols per nm²", "note": "1s of C in CoCp(CO)2 (which has no bond to the surface), bonded to H, 2 C and Co; counted from free CoCp(CO)2's C bonded to H, 2 C and Co (the one at 290.99 eV in r²SCAN, 1.42, 1.44 and 2.06 Å from its heavy neighbours); its sort is unchecked against measurements. Of its like atoms that share a line, only the one with the hole gives the shift. They differ in the gas, so a step to another member can include a change of atom.", "r²SCAN": -0.04, "HSE06": -0.05, "PBEsol": -0.07}, {"member": "amorphous SiO₂ with 4.1 OH per nm²", "note": "1s of C in CoCp(CO)2 (which has no bond to the surface), bonded to H, 2 C and Co; counted from free CoCp(CO)2's C bonded to H, 2 C and Co; its sort is unchecked against measurements", "r²SCAN": -0.61, "HSE06": -0.6, "PBEsol": -0.65}], "agreement": {"margin": 0.1, "all methods": {"on_each_member's_sign": {"agree": 1, "disagree": 0, "too_close_to_tell": 1}, "on_each_pair's_order": {"agree": 1, "disagree": 0}}, "HSE06 against r²SCAN": {"on_each_member's_sign": {"agree": 1, "disagree": 0, "too_close_to_tell": 1}, "on_each_pair's_order": {"agree": 1, "disagree": 0}, "mean_difference": 0.0, "mean_absolute_difference_as_percent_of_the_mean_size": 3.1, "mean_absolute_difference_in_changes_between_members_as_percent_of_their_mean_size": 3.5}, "PBEsol against r²SCAN": {"on_each_member's_sign": {"agree": 1, "disagree": 0, "too_close_to_tell": 1}, "on_each_pair's_order": {"agree": 1, "disagree": 0}, "mean_difference": -0.035, "mean_absolute_difference_as_percent_of_the_mean_size": 10.8, "mean_absolute_difference_in_changes_between_members_as_percent_of_their_mean_size": 1.8}}}, {"quantity": "shift from free CoCp(CO)2's C bonded to O and Co, in eV", "methods_and_checks": ["Plane-wave PAW DFT in VASP 6.6.1, as the difference of total energies with and without a core hole, corrected on a surface for the hole's periodic images. Each functional takes the same structure, which r²SCAN+rVV10 in our DFT code relaxed, mostly from a learned potential's proposal. Each element's binding energies are tied to one measured line, so the functionals' agreement on their size shows little, and it's their changes between members that test them. The runs have a frozen core, and on our test molecules r²SCAN's 2p shifts of Al, Si, P and S were on average 6 to 7% larger than all-electron PySCF's, by up to 0.6 eV, and some metals' were off by as large a share or more. A small shift whose initial- and final-state parts nearly cancel can be off by a larger one. A member with unlike atoms of an element gives the sort that its note names. Unless the quantity names an element, that atom can be of another element from one member to the next, as the one that binds comes first. Outside metals each face has its own zero, its vacuum level, so a change of binding energy between faces includes that of their potentials, and spectra wouldn't show it as it stands. Members can differ in their site and coverage, and their own records have the known errors."], "members": [{"member": "α-cristobalite SiO₂(101) with 4.9 single silanols per nm²", "note": "1s of C in CoCp(CO)2 (which has no bond to the surface), bonded to O and Co; counted from free CoCp(CO)2's C bonded to O and Co; its sort is unchecked against measurements", "r²SCAN": 0.37, "HSE06": 0.37, "PBEsol": 0.33}, {"member": "amorphous SiO₂ with 4.1 OH per nm²", "note": "1s of C in CoCp(CO)2 (which has no bond to the surface), bonded to O and Co; counted from free CoCp(CO)2's C bonded to O and Co; its sort is unchecked against measurements", "r²SCAN": -0.27, "HSE06": -0.26, "PBEsol": -0.32}], "agreement": {"margin": 0.1, "all methods": {"on_each_member's_sign": {"agree": 2, "disagree": 0}, "on_each_pair's_order": {"agree": 1, "disagree": 0}}, "HSE06 against r²SCAN": {"on_each_member's_sign": {"agree": 2, "disagree": 0}, "on_each_pair's_order": {"agree": 1, "disagree": 0}, "mean_difference": 0.005, "mean_absolute_difference_as_percent_of_the_mean_size": 1.6, "mean_absolute_difference_in_changes_between_members_as_percent_of_their_mean_size": 1.6}, "PBEsol against r²SCAN": {"on_each_member's_sign": {"agree": 2, "disagree": 0}, "on_each_pair's_order": {"agree": 1, "disagree": 0}, "mean_difference": -0.045, "mean_absolute_difference_as_percent_of_the_mean_size": 14.1, "mean_absolute_difference_in_changes_between_members_as_percent_of_their_mean_size": 1.6}}}]}